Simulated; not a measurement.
{"formula": "Y", "space_group": "P6_3/mmc", "property": "the elastic constants, and the bulk, shear and Young's moduli", "method": {"name": "small strains, starting from the crystal as relaxed in r²SCAN", "program": "our DFT code", "run_in": "r²SCAN", "as_run": ["Our DFT code strained the relaxed crystal, in r²SCAN."], "in_general": "The cell is strained slightly along each independent direction, its atoms are relaxed, and the elastic constants are read from the stresses, in the ground state's own method and magnetic order. The moduli are Hill's means for a dense polycrystal at 0 K. They say how a perfect crystal gives at first, and nothing of when it yields or breaks. Our DFT code, VASP or ABINIT gives the forces and stresses, and our own scripts fit the constants to them. Outside our DFT code they also relax the atoms, and they correct VASP's stress for its cutoff."}, "notes": ["Our DFT code strained the relaxed crystal, in r²SCAN."], "values": {"bulk_modulus_in_GPa": 41, "shear_modulus_in_GPa": 28, "Young's_modulus_in_GPa": 70}, "structure": {"cell": {"a": 3.641, "c": 5.879}, "sites": [["Y", "2c", "1/3", "2/3", 0.25]], "relaxed_in": "r²SCAN", "starting_structure": "a measured one from the Crystallography Open Database"}, "notes_on_the_results": {"notes": ["Elastic constants in GPa (atoms relaxed under strains of about 2%, x along a and y in the plane of a and b): C₁₁ = 82.8, C₁₂ = 28.9, C₁₃ = 17.0, C₃₃ = 82.5, C₄₄ = 27.2.", "A polycrystal, by Hill's mean: bulk modulus 41.5 GPa, shear modulus 28.5 GPa, Young's modulus 69.5 GPa, Poisson's ratio 0.22."]}, "run_times": {"this_calculation": ["Our DFT code, r²SCAN relaxation in a fixed cell for the elastic constants, 5 runs (2 atoms, 6,776 k-points, spin-polarised): from 9 s (1 step) to 87 s (4 steps) on 16 vCPUs, summing to 3.4 min."]}}